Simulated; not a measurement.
{"material": "amorphous SiO₂/largely crystalline HfO₂ with an oxide layer of 75% P and 25% In", "family": "dipole layers between amorphous silica and largely crystalline hafnia", "design": {"dopant": "P", "codopant": "In", "share": 25}, "added_cations_1e14_per_cm2": {"In": 1.81, "P": 5.44}, "method": "Learned potentials made this structure. NEP89 quenched the two films, and PET-MAD relaxed them, and then, with every mass set to 25 u, melted the middle of the stack at 5000 K, held it at 3200 K for 4.5 ps, cooled it to 1400 K in 9 ps and then to 100 K, and relaxed it. r²SCAN at 500 eV (PAW, Γ point, dipole correction) then relaxed it for up to 12 steps, towards 0.12 eV/Å. Atoms tagged 0 stayed where the potentials put them, and those tagged 2 moved as one body. The undoped stacks' and crystalline oxides' values were calculated beforehand in the DFT code, with the same PAW files. A threshold shift is the vacuum step of a blank, which is the same stack with a layer of HfO₂, less this stack's. In trials with P alone, no chain of bonds joined the silica to the hafnia in 3 of 16 cells. The shift of such a cell is that of two separate faces with the oxide between them, and not of a bonded gate stack.", "check_against_measurements": "This method missed its check: for six elements, differences between mean shifts were 0.32 V off, where 0.25 was allowed and predicting no change gives 0.44. That supports a large change's direction, and not its size. The other quantities are unchecked. No measured shift was compared for In. No measured shift was compared for P.", "limits": "There is no silicon channel, gate metal or fixed charge, and the layer was put at the interface by hand. The potentials have no explicit long-range electrostatics. PET-MAD's energies favour large dipoles more than r²SCAN's do, so it probably exaggerates differences between layers. The slab's free faces can set its gap. The melt's height is fixed by an assumed volume for each oxide, which the added thickness mostly repeats.", "note": "This is one small glass. Its step scatters from glass to glass by 0.6 to 1.2 V, depending on the layer, so only the mean of many is a prediction. A state's shares are as the DFT code divides it among the atoms, and another division would give other shares.", "zero_of_the_shifts": "The blank only adds HfO₂ to HfO₂, which should shift nothing, yet its vacuum step lies 0.26 ± 0.05 V from that of the stack with no layer, for an unknown cause. So the zero of these shifts is unsure by about that much, and those from the blank were mostly more negative than the measured ones.", "threshold_shift_of_all_cells_V": {"mean": -0.354, "standard_error": 0.098, "cells": 124, "mean_from_the_stack_with_no_layer": -0.081}, "r2SCAN": {"vacuum_step_hafnia_less_silica_eV": -1.592, "slab_gap_eV": 3.601, "highest_filled_state_shares": {"O": 0.96, "Si": 0.0, "Hf": 0.04, "P": 0.0, "In": 0.0}, "lowest_empty_state_shares": {"O": 0.51, "Si": 0.0, "Hf": 0.07, "P": 0.06, "In": 0.35}, "threshold_shift_V": -0.103, "largest_force_left_eV_per_angstrom": 1.85, "dopants": {"In": {"effective_coordination_number": 4.7, "oxygen_bond_angstrom": 2.138, "share_of_its_oxygens_on_Si": 0.0, "share_of_its_oxygens_on_Hf": 0.5}, "P": {"effective_coordination_number": 3.88, "oxygen_bond_angstrom": 1.542, "share_of_its_oxygens_on_Si": 0.1, "share_of_its_oxygens_on_Hf": 0.43}}, "Si_O_Si_bridges": 47, "oxygens_on_one_Si": 2, "O_O_bonds": 0}, "structure_from_the_learned_potentials": {"cell_angstrom": [10.5, 10.5, 30.0], "elements": "O O O O O Si Si O O O O O O O Si O O Si O O O Si Si Si Si O O Si O O O Si O Si O O O O O O O Si O O O Si O Si O O Si Si O O Si O Si O O Si Si O O O Si O Si O O Si O Si O O O O Hf Hf O Hf Hf O O O O O O O O Hf O O Hf Hf O Hf O Hf Hf O O O Hf O Hf Hf O Hf O Hf O O O O Hf O Hf Hf O Hf O Hf O Hf O O O O O O O O O O O O O O O Hf Hf Hf O O O O O O O P O O P O O O O O In P O P O In O O P O P O", "tags": "00010000110000011110000101110100111110010010011010111110110100111001111021121221221111122221212221111121122211212212122211121112221211222121211211111111111111111111111111", "positions_angstrom": [[8.595, 2.858, 5.199], [7.49, 2.323, 7.509], [4.572, 2.184, 7.794], [4.313, 6.266, 12.321], [8.938, 7.068, 8.45], [7.246, 3.088, 6.1], [4.482, 1.883, 6.204], [7.182, 4.684, 6.383], [7.632, 3.067, 11.651], [5.045, 10.393, 9.295], [0.291, 10.341, 7.864], [3.583, 8.041, 5.747], [9.866, 8.601, 6.157], [5.073, 6.066, 6.311], [10.054, 2.414, 5.801], [9.901, 4.612, 11.531], [1.818, 5.486, 12.08], [4.657, 1.505, 9.229], [3.058, 1.162, 9.538], [5.875, 2.416, 5.52], [7.478, 7.368, 6.349], [3.532, 6.531, 6.351], [8.811, 2.454, 8.431], [4.675, 7.75, 12.892], [6.568, 6.095, 6.886], [8.721, 3.748, 9.354], [0.91, 9.562, 12.399], [3.898, 2.146, 13.014], [2.935, 6.519, 7.872], [3.397, 4.99, 10.033], [10.207, 0.818, 5.463], [3.209, 9.513, 6.335], [3.603, 3.584, 12.3], [10.158, 8.806, 11.642], [2.982, 2.552, 17.084], [3.016, 0.83, 12.533], [8.993, 1.147, 9.359], [2.65, 5.409, 5.538], [6.499, 6.269, 8.507], [5.612, 2.3, 10.24], [4.184, 0.282, 5.959], [2.167, 3.931, 6.078], [0.966, 5.683, 9.592], [8.343, 9.506, 7.976], [10.048, 2.59, 7.411], [7.661, 6.837, 9.5], [5.483, 1.866, 12.802], [9.527, 10.202, 8.873], [7.765, 5.718, 10.683], [0.786, 3.398, 5.375], [3.328, 5.072, 11.678], [2.509, 9.798, 12.174], [10.076, 9.406, 10.144], [2.826, 9.314, 10.634], [0.508, 5.756, 11.167], [2.064, 4.099, 7.713], [3.423, 10.052, 9.337], [3.385, 8.719, 13.04], [1.741, 9.798, 5.739], [8.464, 4.248, 10.861], [8.673, 8.107, 7.181], [3.147, 9.31, 7.937], [10.442, 7.22, 11.529], [5.879, 8.519, 12.165], [7.229, 9.194, 11.534], [3.262, 2.797, 5.674], [2.335, 5.307, 8.784], [7.353, 8.279, 10.182], [7.043, 0.318, 11.382], [6.514, 1.858, 11.538], [8.675, 9.012, 12.297], [0.245, 10.005, 6.273], [3.966, 2.767, 24.734], [5.158, 0.919, 19.096], [7.805, 6.227, 20.916], [1.525, 2.767, 24.795], [9.109, 1.134, 20.623], [2.674, 4.516, 24.369], [9.174, 8.016, 22.78], [1.221, 6.127, 19.407], [0.086, 6.265, 23.27], [9.215, 9.771, 24.731], [10.382, 6.314, 21.066], [5.072, 6.402, 21.044], [6.85, 9.742, 14.482], [7.429, 8.082, 19.209], [2.686, 0.316, 18.685], [9.214, 2.77, 24.733], [6.773, 2.768, 24.788], [2.673, 1.016, 24.368], [6.454, 1.018, 22.97], [0.281, 1.301, 19.361], [7.92, 4.518, 24.362], [6.35, 2.591, 19.276], [1.525, 9.764, 24.793], [0.088, 2.768, 23.264], [9.177, 1.024, 22.777], [3.76, 0.94, 20.616], [1.092, 9.896, 19.486], [10.346, 9.691, 21.078], [5.392, 4.466, 19.372], [9.748, 9.673, 18.358], [2.673, 8.015, 24.37], [5.121, 9.764, 21.142], [3.812, 4.447, 20.604], [5.336, 6.268, 23.26], [6.45, 4.518, 22.971], [7.921, 8.017, 24.362], [4.83, 8.253, 19.061], [1.492, 2.886, 18.69], [3.926, 1.018, 22.783], [9.955, 7.341, 18.792], [6.774, 6.269, 24.786], [3.967, 9.77, 24.74], [8.891, 7.962, 20.686], [3.925, 8.022, 22.783], [3.59, 8.018, 20.711], [7.923, 1.018, 24.36], [1.202, 1.017, 22.979], [0.089, 9.766, 23.264], [7.834, 2.921, 20.583], [9.138, 4.502, 20.647], [10.206, 2.814, 21.262], [5.336, 2.768, 23.261], [2.608, 4.646, 18.946], [2.64, 2.618, 20.4], [2.598, 6.214, 20.898], [1.2, 4.519, 22.983], [1.527, 6.266, 24.801], [3.969, 6.268, 24.737], [1.244, 6.094, 17.204], [6.774, 9.769, 24.788], [2.079, 8.063, 19.144], [2.54, 9.806, 21.019], [9.171, 4.524, 22.778], [3.923, 4.522, 22.78], [9.215, 6.267, 24.742], [5.084, 2.645, 21.096], [1.202, 8.012, 22.982], [6.49, 9.818, 19.615], [5.335, 9.769, 23.265], [6.37, 6.342, 19.412], [7.882, 9.78, 21.036], [6.452, 8.019, 22.971], [0.402, 3.338, 14.522], [0.594, 8.478, 16.779], [5.271, 7.681, 14.497], [8.072, 5.054, 18.794], [9.552, 1.286, 15.411], [3.044, 1.632, 15.886], [2.88, 7.854, 16.216], [3.629, 2.374, 14.63], [1.483, 7.29, 16.219], [1.555, 1.258, 15.48], [7.665, 0.933, 19.136], [0.129, 4.355, 19.225], [8.607, 7.992, 16.653], [0.924, 6.717, 14.918], [3.707, 9.306, 17.539], [9.667, 8.356, 17.589], [0.333, 2.99, 16.904], [7.504, 4.777, 17.338], [3.796, 0.324, 16.034], [0.014, 4.951, 15.745], [6.968, 3.334, 17.428], [8.538, 4.94, 16.236], [0.197, 2.172, 15.542], [6.419, 5.859, 17.304], [6.022, 8.818, 15.229], [5.7, 8.896, 16.669]]}, "structure_after_r2SCAN": {"cell_angstrom": [10.5, 10.5, 30.0], "elements": "O O O O O Si Si O O O O O O O Si O O Si O O O Si Si Si Si O O Si O O O Si O Si O O O O O O O Si O O O Si O Si O O Si Si O O Si O Si O O Si Si O O O Si O Si O O Si O Si O O O O Hf Hf O Hf Hf O O O O O O O O Hf O O Hf Hf O Hf O Hf Hf O O O Hf O Hf Hf O Hf O Hf O O O O Hf O Hf Hf O Hf O Hf O Hf O O O O O O O O O O O O O O O Hf Hf Hf O O O O O O O P O O P O O O O O In P O P O In O O P O P O", "tags": "00010000110000011110000101110100111110010010011010111110110100111001111021121221221111122221212221111121122211212212122211121112221211222121211211111111111111111111111111", "positions_angstrom": [[8.595, 2.858, 5.199], [7.49, 2.323, 7.509], [4.572, 2.184, 7.794], [4.346, 6.148, 12.265], [8.938, 7.068, 8.45], [7.246, 3.088, 6.1], [4.482, 1.883, 6.204], [7.182, 4.684, 6.383], [7.64, 3.043, 11.659], [5.094, 10.363, 9.243], [0.291, 10.341, 7.864], [3.583, 8.041, 5.747], [9.866, 8.601, 6.157], [5.073, 6.066, 6.311], [10.054, 2.414, 5.801], [9.89, 4.607, 11.516], [1.83, 5.445, 12.036], [4.694, 1.473, 9.217], [3.108, 1.114, 9.566], [5.875, 2.416, 5.52], [7.478, 7.368, 6.349], [3.532, 6.531, 6.351], [8.811, 2.454, 8.431], [4.706, 7.618, 12.891], [6.568, 6.095, 6.886], [8.719, 3.748, 9.349], [0.958, 9.462, 12.367], [3.87, 2.039, 12.903], [2.935, 6.519, 7.872], [3.4, 4.937, 9.997], [10.207, 0.818, 5.463], [3.209, 9.513, 6.335], [3.556, 3.491, 12.235], [10.16, 8.772, 11.625], [2.101, 1.868, 16.644], [3.084, 0.703, 12.36], [8.985, 1.147, 9.354], [2.65, 5.409, 5.538], [6.499, 6.269, 8.507], [5.661, 2.244, 10.234], [4.184, 0.282, 5.959], [2.167, 3.931, 6.078], [0.954, 5.65, 9.567], [8.343, 9.506, 7.976], [10.048, 2.59, 7.411], [7.661, 6.834, 9.504], [5.477, 1.859, 12.809], [9.527, 10.202, 8.873], [7.754, 5.7, 10.677], [0.786, 3.398, 5.375], [3.333, 4.998, 11.638], [2.557, 9.66, 12.115], [10.06, 9.441, 10.163], [2.89, 9.189, 10.578], [0.511, 5.732, 11.142], [2.064, 4.099, 7.713], [3.475, 10.015, 9.333], [3.404, 8.586, 12.997], [1.741, 9.798, 5.739], [8.455, 4.232, 10.855], [8.673, 8.107, 7.181], [3.147, 9.31, 7.937], [10.447, 7.201, 11.433], [5.905, 8.409, 12.174], [7.244, 9.136, 11.593], [3.262, 2.797, 5.674], [2.335, 5.307, 8.784], [7.381, 8.271, 10.199], [7.039, 0.262, 11.435], [6.532, 1.812, 11.56], [8.698, 8.939, 12.337], [0.245, 10.005, 6.273], [2.898, 2.08, 23.923], [4.118, 0.298, 18.314], [6.698, 5.53, 20.136], [0.456, 2.079, 23.983], [8.03, 0.45, 19.815], [1.606, 3.829, 23.558], [8.106, 7.328, 21.969], [0.111, 5.427, 18.625], [-0.983, 5.578, 22.459], [8.147, 9.084, 23.919], [9.274, 5.643, 20.235], [3.963, 5.701, 20.252], [6.657, 9.599, 14.599], [6.309, 7.369, 18.477], [1.704, -0.492, 17.884], [8.146, 2.083, 23.921], [5.705, 2.081, 23.976], [1.605, 0.328, 23.556], [5.386, 0.331, 22.158], [-0.789, 0.59, 18.535], [6.852, 3.83, 23.55], [5.295, 1.95, 18.48], [0.456, 9.077, 23.982], [-0.981, 2.08, 22.453], [8.108, 0.337, 21.965], [2.722, 0.252, 19.822], [0.073, 9.227, 18.737], [9.277, 8.981, 20.28], [4.259, 3.783, 18.557], [8.636, 8.935, 17.664], [1.605, 7.327, 23.559], [4.053, 9.051, 20.276], [2.71, 3.754, 19.824], [4.267, 5.581, 22.449], [5.382, 3.831, 22.159], [6.852, 7.33, 23.551], [3.645, 7.439, 18.224], [0.369, 2.215, 17.961], [2.858, 0.331, 21.971], [8.691, 6.51, 17.824], [5.706, 5.581, 23.974], [2.899, 9.083, 23.928], [7.776, 7.282, 19.913], [2.857, 7.335, 21.972], [2.462, 7.321, 19.911], [6.855, 0.331, 23.548], [0.134, 0.33, 22.167], [-0.979, 9.078, 22.452], [6.738, 2.224, 19.846], [8.02, 3.817, 19.852], [9.158, 2.141, 20.423], [4.268, 2.08, 22.45], [1.468, 3.969, 18.206], [1.561, 1.906, 19.614], [1.487, 5.526, 20.129], [0.132, 3.831, 22.172], [0.458, 5.578, 23.989], [2.901, 5.581, 23.925], [0.202, 5.435, 16.418], [5.706, 9.081, 23.977], [0.833, 7.352, 18.426], [1.459, 9.143, 20.255], [8.103, 3.836, 21.966], [2.854, 3.835, 21.969], [8.147, 5.58, 23.93], [4.009, 1.98, 20.299], [0.134, 7.325, 22.17], [5.445, 9.174, 18.707], [4.267, 9.082, 22.453], [5.24, 5.653, 18.629], [6.826, 9.135, 20.176], [5.383, 7.332, 22.16], [-0.492, 2.732, 13.668], [-0.714, 7.741, 15.896], [5.241, 7.458, 14.451], [6.89, 4.276, 18.051], [9.17, 0.367, 14.463], [2.456, 1.183, 15.348], [1.685, 7.347, 15.461], [3.368, 2.151, 14.482], [0.366, 6.626, 15.428], [1.125, 0.956, 14.51], [6.631, 0.311, 18.306], [-1.034, 3.678, 18.351], [7.269, 7.551, 15.923], [-0.168, 6.012, 14.144], [2.866, 8.706, 16.669], [8.512, 7.681, 16.836], [-0.476, 2.265, 16.015], [6.4, 4.083, 16.552], [3.13, -0.176, 15.385], [-1.009, 4.195, 14.979], [5.839, 2.653, 16.559], [7.53, 4.297, 15.543], [-0.413, 1.489, 14.618], [5.355, 5.196, 16.504], [6.087, 8.473, 15.331], [5.22, 8.644, 16.569]]}, "run_times": ["melt and quench of 2 cells with the learned potential PET-MAD, 64 runs (170 atoms): 2,141 to 4,055 s each on 4 vCPUs (AMD EPYC, Intel Xeon).", "r²SCAN relaxation, 128 runs (170 atoms): 120 to 1,456 s each on 16 vCPUs (AMD EPYC, Intel Xeon).", "HSE06 single point, 4 runs (170 atoms): 403 to 1,291 s each on 16 vCPUs (AMD EPYC, Intel Xeon)."]}